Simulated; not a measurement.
{"material": "amorphous Ge₃₆As₂₈Te₂₆S₁₀", "nominal_atomic_percent": {"As": 28.0, "Ge": 36.0, "S": 10.0, "Te": 26.0}, "how_its_cells_were_made": "A learned potential (a NEP) cooled 6 melts of about 100 atoms (starting temperature 1200 K) at 0.7 K/ps, under 0.3 GPa, and another, PET-MAD, annealed them. VASP, in r²SCAN+rVV10 without spin, then relaxed each glass's atoms and volume at 0 K. The melts were cooled under a load, which was chosen to bring six trial glasses near their measured densities. So fast a quench leaves more disorder than a real glass has, and the composition may really crystallise or unmix.", "cell": "Number 1 of 6. One cell's values scatter about the glass's.", "atoms_in_the_cell": {"As": 28, "Ge": 36, "S": 10, "Te": 26}, "structure": {"method": "A learned potential's quench, last relaxed in r²SCAN+rVV10 by our DFT code.", "cubic_cell_side_angstrom": 14.045, "positions_angstrom": {"As": [[3.85, 0.63, 0.98], [8.29, 11.31, 6.84], [2.07, 13.02, 1.33], [6.43, 1.36, 7.27], [9.39, 6.26, 11.41], [4.81, 1.72, 10.9], [11.39, 2.89, 3.15], [13.13, 4.3, 2.12], [11.83, 12.58, 6.11], [8.21, 10.91, 9.34], [8.53, 3.68, 0.74], [1.68, 13.74, 3.67], [7.82, 2.87, 12.58], [2.09, 4.07, 3.52], [12.59, 11.08, 2.5], [10.38, 10.64, 5.71], [9.66, 13.1, 2.98], [1.05, 0.08, 12.03], [0.7, 10.75, 3.67], [7.34, 4.93, 11.34], [5.13, 12.03, 8.38], [5.75, 8.42, 2.19], [13.44, 5.35, 6.11], [7.17, 3.58, 9.29], [0.21, 0.33, 0.32], [3.32, 12.83, 6.86], [13.55, 0.9, 3.51], [10.08, 2.26, 11.83]], "Ge": [[7.33, 13.49, 5.94], [6.26, 0.53, 2.45], [2.79, 8.13, 12.24], [3.38, 11.56, 10.04], [12.29, 4.95, 13.73], [1.04, 3.57, 5.72], [11.08, 4.48, 11.53], [10.64, 10.63, 9.71], [0.31, 8.38, 3.76], [9.77, 0.16, 0.79], [8.94, 1.84, 9.69], [3.81, 7.45, 3.31], [11.03, 3.49, 7.2], [4.27, 5.14, 4.28], [5.88, 0.13, 9.31], [12.34, 4.21, 9.42], [2.95, 2.99, 9.85], [2.42, 9.68, 0.19], [11.49, 9.61, 7.64], [6.36, 3.11, 1.97], [0.9, 2.33, 11.1], [12.32, 5.76, 3.92], [6.05, 6.64, 0.49], [2.91, 3.24, 7.35], [4.09, 1.16, 6.56], [0.12, 11.57, 6.17], [6.06, 9.81, 5.97], [10.82, 2.5, 0.7], [1.82, 5.92, 11.38], [2.86, 1.77, 3.08], [6.79, 11.09, 1.18], [11.97, 13.06, 3.75], [13.07, 8.46, 11.44], [9.42, 6.81, 8.97], [3.47, 0.37, 12.5], [13.11, 12.15, 0.36]], "S": [[13.2, 2.12, 9.76], [12.17, 7.96, 3.66], [6.42, 4.59, 3.67], [3.72, 4.94, 10.67], [13.68, 9.71, 7.46], [11.21, 7.36, 7.74], [10.85, 9.18, 11.38], [4.68, 1.64, 4.42], [10.23, 1.44, 7.94], [7.92, 13.91, 10.25]], "Te": [[9.89, 4.95, 4.01], [10.74, 12.2, 13.2], [1.67, 7.32, 1.63], [4.54, 5.21, 6.9], [3.41, 9.4, 4.95], [5.4, 7.78, 12.22], [4.43, 11.97, 12.41], [7.41, 8.47, 8.71], [8.67, 6.28, 0.55], [9.37, 10.22, 1.39], [2.74, 9.05, 9.76], [11.69, 12.89, 10.48], [5.56, 12.14, 4.54], [8.58, 1.13, 4.21], [7.28, 8.02, 4.28], [13.83, 1.3, 6.09], [12.55, 7.52, 13.94], [7.81, 9.69, 13.18], [4.74, 4.35, 0.33], [1.59, 13.13, 8.95], [1.41, 7.07, 5.74], [0.86, 4.08, 13.1], [0.3, 5.91, 9.23], [8.55, 4.81, 7.43], [0.37, 10.63, 12.73], [7.33, 13.71, 0.02]]}}, "density": {"method": "The volume that VASP's r²SCAN+rVV10 gave after the learned potential's quench.", "known_error": "It was about 4% under the measured density in 32 chalcogenide glasses and films.", "g_per_cm3": 5.01}, "thermal_conductivity": {"method": "Calculated by the harmonic theory of Allen and Feldman, in r²SCAN+rVV10 without spin, by our plane-wave PAW DFT code. That relaxed the cell's atoms again at its volume, to 0.003 eV/Å, and found its force constants by perturbation theory, at 300 eV and Γ. They were interpolated to 4×4×4 wavevectors, with the long-ranged forces of the Born charges. A mode's diffusivity sums its couplings to the others by the heat flux, and we gave that sum's delta function a Gaussian's standard deviation of 0.45 meV, which is four spacings of the lower half of the modes. The modes have Bose–Einstein statistics, and the structure is frozen at every temperature. Anharmonicity, the long free paths of sound waves, any electrons' heat and a film's interfaces are left out.", "known_error": "It usually reads low, and it failed its check on changes. For about 35 chalcogenide glasses and films at room temperature, it gave a median of about 0.75 of the measured value, and 0.6 to 1.15 for eight in ten. Most bulk selenides read about 0.7, as did Ge₂Sb₂Te₅, the best-measured film, while one laboratory's films and two Te-rich glasses mostly read high. It followed the changes among bulk Ge–Ga–Se glasses, but among like tellurides it did worse than assuming none. Other temperatures are unchecked, and many such glasses soften or crystallise below 600 K.", "at_300_k_w_per_m_k": 0.174, "along_x_y_and_z_at_300_k_w_per_m_k": [0.162, 0.181, 0.18], "by_temperature_w_per_m_k": {"100 K": 0.156, "150 K": 0.167, "200 K": 0.171, "250 K": 0.173, "300 K": 0.174, "400 K": 0.175, "500 K": 0.176, "600 K": 0.176}}, "dielectric_response": {"method": "Perturbation theory in r²SCAN+rVV10 by our DFT code, on one shifted k-point, with the ions' part from the harmonic modes at Γ. One soft mode can dominate that part in a cell.", "known_error": "These weren't checked against measurements, and defect levels in a quenched cell's gap can inflate them. In 99 chalcogenide cells the electronic constant was a median 6% above that of a method in VASP, and the static one 9%. In this cell, the program warned that the k-points may be too few for this response.", "electronic_dielectric_constant": 15.7, "static_dielectric_constant": 22.0, "mean_born_charges_e": {"As": -0.29, "Ge": 1.87, "S": -2.24, "Te": -1.41}}, "run_times": ["r²SCAN+rVV10 relaxation, perturbation theory with a field and Allen–Feldman sums in our DFT code (100 atoms): 929 s on 16 vCPUs (AMD EPYC)."]}